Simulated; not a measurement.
{"formula": "Sr2NiF6", "space_group": "P4_2/mnm", "property": "relaxed structure and formation energy", "method": {"name": "r²SCAN+U (U = 2.4 eV on Ni)", "program": "dft", "known_error": "On oxides and halides with a U in our tests, it missed measured formation enthalpies by 0.03 eV per atom and volumes by 1% on average. Its competing phases and elements may have used any of our builds. Put on one zero, their energies agreed within 0.13 meV per atom in nine of ten, but about one magnetic run in fifty ended in another state."}, "notes": ["A learned potential took the relaxation's first steps, and DFT finished it. No distortion of lower symmetry was looked for, except any that an order of spins or orbitals brings, so the crystal may be unstable against one.", "The hull is built from a list of measured and predicted phases of these elements, in the same method. Most of those were relaxed by a learned potential and then loosely by DFT, which in a few left the potential's cell as it was.", "The energies of the metals with a U, and of O₂, F₂ and Cl₂, each have a shift that is fitted to measured formation enthalpies.", "In our tests on fluorides of Cr and Co, the method favoured the metal's higher valence by about 0.2 eV per metal atom, which bears on the energy above the hull.", "A label such as F1 counts that element's sites, in the structure's order.", "The formation energy is relative to fcc Sr (ferromagnetic in r²SCAN, unlike the real metal; the moments lower that metal by about 8 meV per Sr atom), Ni's fitted energy and F₂'s fitted energy.", "Our list of phases has no other structure of this formula, so none was compared.", "In our tests on five chlorides and bromides, the gap in r²SCAN with a U was up to 1.5 eV too narrow. We have tested no fluoride, whose gap may be several eV too narrow.", "r²SCAN+U can choose the wrong magnetic order, or give one to a crystal that really has none."], "caution": "Some of these results are doubtful; see the notes after them.", "values": {"formation_energy_eV_per_atom": -3.488, "energy_above_hull_meV_per_atom": 118, "band_gap_eV": 5.43, "gap_is_direct": false, "least_direct_gap_eV": 5.48, "density_g_per_cm3": 3.96, "volume_Å3_per_atom": 16.23, "magnetic_order": "ferromagnetic", "kind_of_order_is_decided_in_this_method": false, "net_moment_μB_per_formula_unit": 2.0, "dimensions_of_bonding": 3, "is_polar": false, "nearest_neighbours_Å": {"Ni–F": 2.03, "Sr–F": 2.38}, "neighbours": {"Sr": "6 F (2 at 2.38, 2 at 2.42 and 2 at 2.43 Å) [SrF₆ octahedron, angles 67 to 103°]", "Ni": "6 F (2 at 2.03 and 4 at 2.04 Å) [NiF₆ octahedron, angles 82 to 98°]", "F1": "1 Ni at 2.03 Å and 2 Sr at 2.43 Å", "F2": "1 Ni at 2.04 Å and 2 Sr at 2.38 and 2.42 Å"}, "shortest_distances_of_other_pairs_Å": {"Sr–Sr": 3.52, "Sr–Ni": 3.57}, "lowest_mixture_of_other_formulas": [{"formula": "SrF2", "space_group": "Fm-3m", "share_of_atoms": 0.667, "formation_energy_eV_per_atom": -4.254, "structure_is_from": "the Materials Project"}, {"formula": "NiF2", "space_group": "P4_2/mnm", "share_of_atoms": 0.333, "formation_energy_eV_per_atom": -2.309, "structure_is_from": "the Materials Project"}], "energy_above_that_mixture_meV_per_atom": 118}, "structure": {"cell": {"a": 5.235, "c": 10.658}, "sites": [["Sr", "4e", 0, 0, 0.3346], ["Ni", "2a", 0, 0, 0], ["F", "4f", 0.2742, 0.2742, 0], ["F", "8j", 0.3202, 0.3202, 0.3554]], "relaxed_in": "r²SCAN+U (U = 2.4 eV on Ni)", "before_relaxation": {"source": "a calculated one from the Alexandria database", "space_group": "P4_2/mnm", "cell": {"a": 5.292, "c": 10.748}, "sites": [["Sr", "4e", 0, 0, 0.3344], ["Ni", "2a", 0, 0, 0], ["F", "4f", 0.2746, 0.2746, 0], ["F", "8j", 0.3197, 0.3197, 0.3547]]}}, "notes_on_the_results": {"notes": ["The lowest orders that were compared lie within 1 meV per magnetic atom of each other, so in this method the crystal would order only below about 10 K, if at all, unless other pairs of spins couple more strongly.", "Through its 6 F, Sr shares edges with 1 Sr and 1 Ni, and corners with 4 Sr (Sr–F–Sr 118°) and 4 Ni. Through its 6 F, Ni shares edges with 2 Sr, and corners with 8 Sr.", "The magnetic order is undecided, since the lowest states are too close to rank with confidence.", "Occupations of the d shells' natural orbitals, out of 1 for each spin, with U = 2.4 eV on Ni: Ni, majority 1.00 × 5 and minority 1.00 × 3, 0.10, 0.09.", "The band gap is indirect, from M to Γ. Both edges of the gap belong to the minority spin. The least direct gap within one spin lies at a point near k = (0.33, 0.29, 0.5). Here k is in the reciprocal axes of the conventional cell."]}, "run_times": {"relaxation_and_ground_state": ["The learned potential PET-OMat, first guess at the structure, which DFT may not use (18 atoms): 10 s on 4 vCPUs (AMD EPYC).", "r²SCAN+U single point, 8 runs: from 9 s (18 atoms, 36 k-points, light settings) to 31 s (18 atoms, 128 k-points, spin-polarised) on 4 vCPUs (AMD EPYC), summing to 2.5 min.", "r²SCAN+U single point, 3 runs (spin-polarised): from 8 s (36 atoms, 3×3×3 k-mesh, light settings) to 16 s (36 atoms, 32 k-points, light settings) on 16 vCPUs (AMD EPYC), summing to 37 s.", "r²SCAN+U relaxation (18 atoms, 36 k-points, spin-polarised, 5 steps): 11 s on 16 vCPUs (AMD EPYC).", "r²SCAN+U single point with band energies, 2 runs (18 atoms, 128 k-points, spin-polarised): 13 s (bands at 16 k-points) and 17 s (bands at 43 k-points) on 16 vCPUs (AMD EPYC).", "Together these used 31 vCPU-minutes."]}}